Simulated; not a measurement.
{"formula": "YFePdSi2", "space_group": "I-4m2", "property": "Bader charges", "method": {"name": "r²SCAN, with Bader's analysis of the density", "program": "our DFT code", "known_error": "In our tests on over 100 crystals, our DFT code's and VASP's mean charges of an element differed by 0.01 e in the median, and by about 0.3 e at most, in perchlorates, where our DFT code's match a calculation with all the electrons."}, "notes": ["A Bader charge is not an oxidation state: in a salt it's usually smaller, and in an alloy it also counts how the atoms share the space.", "Our own script averages the atoms' charges, and gives any maximum of the density on a bond between two like atoms of a non-metal or metalloid to those atoms.", "Electrons between the atoms, as in an electride, count as an atom's unless the density has a maximum there.", "The remaining notes are on the crystal's structure and ground state.", "r²SCAN puts the magnetic metals Cr, Fe and Co too low in energy beside many of their compounds, so one that has been made can seem unstable, most of all where that element is among its competing phases.", "r²SCAN can give a metal moments that are too large, or that the real one lacks, and can choose the wrong order."], "structure": {"cell": {"a": 4.083, "c": 9.801}, "sites": [["Y", "2a", 0, 0, 0], ["Fe", "2c", 0, 0.5, 0.25], ["Pd", "2d", 0, 0.5, 0.75], ["Si", "4e", 0, 0, 0.377]], "relaxed_in": "r²SCAN", "starting_structure": "a calculated one from the Open Quantum Materials Database"}, "values": {"mean_charges_e": {"Y": 1.75, "Fe": -0.03, "Pd": -1.12, "Si": -0.3}, "mean_basin_volumes_Å3": {"Y": 15.0, "Fe": 13.8, "Pd": 19.5, "Si": 16.8}}, "ground_state": {"method": "r²SCAN", "program": "our DFT code", "energy_above_hull_meV_per_atom": 26, "magnetic_order": "antiferromagnetic"}, "run_times": {"this_property": ["Our DFT code, r²SCAN single point with Bader charges (10 atoms, 576 k-points, spin-polarised): 58 s on 16 vCPUs (AMD EPYC)."]}}